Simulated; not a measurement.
{"formula": "HfVBr6", "space_group": "P-31m", "property": "relaxed structure and formation energy", "method": {"name": "r²SCAN+U+rVV10 (U = 1 eV on V)", "program": "dft", "known_error": "On oxides and halides with a U in our tests, it missed measured formation enthalpies by 0.03 eV per atom and volumes by 2% on average. Its competing phases and elements may have used any of our builds. Put on one zero, their energies agreed within 0.13 meV per atom in nine of ten, but about one magnetic run in fifty ended in another state."}, "notes": ["A learned potential took the relaxation's first steps, and DFT finished it. No distortion of lower symmetry was looked for, except any that an order of spins or orbitals brings, so the crystal may be unstable against one.", "The values with spin–orbit coupling rest on a further run, with no atom moved and the spins started along c. All the others leave it out.", "The hull is built from a list of measured and predicted phases of these elements, in the same method. Most of those were relaxed by a learned potential and then loosely by DFT, which in a few left the potential's cell as it was.", "The energies of the metals with a U, and of O₂, F₂ and Cl₂, each have a shift that is fitted to measured formation enthalpies.", "The formation energy is relative to hcp Hf, V's fitted energy and solid Br₂.", "Our list of phases has no other structure of this formula, so none was compared.", "Its gap is called direct or indirect in the zone of the magnetic cell, which is twice as large as the crystal's primitive cell and folds its bands.", "In our tests on five chlorides and bromides, the gap in r²SCAN with a U was up to 1.5 eV too narrow.", "r²SCAN+U+rVV10 can choose the wrong magnetic order, or give one to a crystal that really has none."], "structure": {"cell": {"a": 6.594, "c": 6.38}, "sites": [["Hf", "1a", 0, 0, 0], ["V", "1b", 0, 0, 0.5], ["Br", "6k", 0.3157, 0, 0.2478]], "relaxed_in": "r²SCAN+U+rVV10 (U = 1 eV on V)", "before_relaxation": {"source": "a calculated one, made by putting other elements into a structure from the Materials Project or the Crystallography Open Database and relaxing it with the learned potential PET-OMat", "space_group": "P-31m", "cell": {"a": 7.105, "c": 6.425}, "sites": [["Hf", "1a", 0, 0, 0], ["V", "1b", 0, 0, 0.5], ["Br", "6k", 0.2919, 0, 0.2513]]}}, "values": {"formation_energy_eV_per_atom": -1.421, "energy_above_hull_meV_per_atom": 14, "band_gap_eV": 2.07, "gap_is_direct": false, "least_direct_gap_eV": 2.11, "density_g_per_cm3": 4.9, "volume_Å3_per_atom": 30.03, "magnetic_order": "antiferromagnetic", "kind_of_order_is_decided_in_this_method": true, "net_moment_μB_per_formula_unit": 0.0, "formation_energy_with_spin_orbit_eV_per_atom": -1.417, "band_gap_with_spin_orbit_eV": 2.05, "dimensions_of_bonding": 1, "is_polar": false, "nearest_neighbours_Å": {"Hf–Br": 2.61, "V–Br": 2.63}, "neighbours": {"Hf": "6 Br at 2.61 Å and 2 V at 3.19 Å [HfBr₆ octahedron]", "V": "6 Br at 2.63 Å and 2 Hf at 3.19 Å [VBr₆ octahedron, angles 87 to 93°]", "Br": "1 Hf at 2.61 Å and 1 V at 2.63 Å (Hf–Br–V 75°)"}, "lowest_mixture_of_other_formulas": [{"formula": "HfBr4", "space_group": "P2/c", "share_of_atoms": 0.625, "formation_energy_eV_per_atom": -1.57, "structure_is_by_analogy": true}, {"formula": "VBr2", "space_group": "P-3m1", "share_of_atoms": 0.375, "formation_energy_eV_per_atom": -1.209, "structure_is_from": "the Materials Project"}], "energy_above_that_mixture_meV_per_atom": 14}, "notes_on_the_results": {"notes": ["Through its 6 Br, Hf shares faces with 2 V. Through its 6 Br, V shares faces with 2 Hf.", "The strongest bonds, judged by their lengths, form chains, and the shortest contact between those is Br–Br at 3.91 Å.", "Occupations of the d shells' natural orbitals, out of 1 for each spin, with U = 1 eV on V: V, majority 0.99 × 2, 0.89, 0.19 × 2 and minority 0.15 × 2, 0.05, 0.03 × 2."]}, "run_times": {"relaxation_and_ground_state": ["r²SCAN+U+rVV10 single point, 10 runs (spin-polarised): from 5 s (8 atoms, 3×3×3 k-mesh, light settings) to 14 s (16 atoms, 32 k-points, light settings) on 4 vCPUs, summing to 85 s.", "r²SCAN+U+rVV10 single point, 3 runs (16 atoms, spin-polarised, light settings): from 8 s (48 k-points) to 14 s (40 k-points) on 16 vCPUs, summing to 34 s.", "r²SCAN+U+rVV10 relaxation, 2 runs (8 atoms, 4×4×4 k-mesh, spin-polarised): 8 s (2 steps) and 22 s (8 steps) on 4 vCPUs.", "r²SCAN+U+rVV10 relaxation, 2 runs (spin-polarised): 3 s (8 atoms, 192 k-points, 2 steps) and 5 s (16 atoms, 96 k-points, 5 steps) on one H100 GPU.", "r²SCAN+U+rVV10 single point (8 atoms, 3×3×3 k-mesh, light settings): 13 s on 4 vCPUs (Intel Xeon 6975P-C).", "r²SCAN+U+rVV10 single point with band energies (16 atoms, 96 k-points, bands at 31 k-points, spin-polarised): 3 s on one H100 GPU.", "r²SCAN+U+rVV10 single point with band energies, 3 runs (16 atoms, 96 k-points, spin-polarised): from 11 s (bands at 26 k-points) to 32 s (bands at 51 k-points) on 16 vCPUs, summing to 68 s.", "r²SCAN+U+rVV10 single point with band energies (16 atoms, 18 k-points, bands at 8 k-points, spin-polarised): 20 s on 4 vCPUs (AMD EPYC 9R45).", "r²SCAN+U+rVV10+SOC single point with band energies (16 atoms, 18 k-points, bands at 8 k-points): 1.9 min on 16 vCPUs (AMD EPYC).", "Together these used 67 vCPU-minutes and 12 s of an H100."]}}